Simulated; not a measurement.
{"material": "amorphous SiO₂/largely crystalline HfO₂ with an oxide layer of 75% Dy and 25% Ti", "family": "dipole layers between amorphous silica and largely crystalline hafnia", "design": {"dopant": "Dy", "codopant": "Ti", "share": 25}, "added_cations_1e14_per_cm2": {"Dy": 5.44, "Ti": 1.81}, "method": "Learned potentials made this structure. NEP89 quenched the two films, and PET-MAD relaxed them, and then, with every mass set to 25 u, melted the middle of the stack at 5000 K, held it at 3200 K for 4.5 ps, cooled it to 1400 K in 9 ps and then to 100 K, and relaxed it. r²SCAN in our DFT code at 500 eV (PAW, Γ point, dipole correction) then relaxed it for up to 12 steps, towards 0.12 eV/Å. Atoms tagged 0 stayed where the potentials put them, and those tagged 2 moved as one body. The undoped stacks' and crystalline oxides' values were calculated beforehand in our DFT code, with the same PAW files. A threshold shift is the vacuum step of a blank, which is the same stack with a layer of HfO₂, less this stack's. The learned potential is poor for open 4f shells, so it melted Y in place of Dy, and only the DFT relaxation tells the two apart. There Dy is trivalent, with its 4f electrons held in the core, so their levels are left out of the gap.", "check_against_measurements": "This method missed its check: for six elements, differences between mean shifts were 0.32 V off, where 0.25 was allowed and predicting no change gives 0.44. That supports a large change's direction, and not its size. The other quantities are unchecked. Measured with Dy alone, in other stacks: about −0.25 V from a 1 nm cap, of which an unknown share reached the interface (Van Elshocht et al., Journal of Vacuum Science and Technology B 27, 209, 2009). Measured with Ti alone, in other stacks: about +0.25 V for 1 nm of its oxide (Maeng et al., Applied Physics Letters 96, 082905, 2010).", "limits": "There is no silicon channel, gate metal or fixed charge, and the layer was put at the interface by hand. The potentials have no explicit long-range electrostatics. PET-MAD's energies favour large dipoles more than r²SCAN's do, so it probably exaggerates differences between layers. The slab's free faces can set its gap. The melt's height is fixed by an assumed volume for each oxide, which the added thickness mostly repeats.", "note": "This is one small glass. Its step scatters from glass to glass by 0.6 to 1.2 V, depending on the layer, so only the mean of many is a prediction. A state's shares are as our DFT code divides it among the atoms, and another division would give other shares.", "caution": "Some of these results are doubtful; see the notes after them.", "zero_of_the_shifts": "The blank only adds HfO₂ to HfO₂, which should shift nothing, yet its vacuum step lies 0.26 ± 0.05 V from that of the stack with no layer, for an unknown cause. So the zero of these shifts is unsure by about that much, and those from the blank were mostly more negative than the measured ones. This layer's mean shift is negative from the blank and positive from the stack with no layer, so the calculation doesn't show which way it moves a threshold.", "threshold_shift_of_all_cells_V": {"mean": -0.188, "standard_error": 0.069, "cells": 127, "mean_from_the_stack_with_no_layer": 0.077}, "r2SCAN": {"vacuum_step_hafnia_less_silica_eV": -1.162, "slab_gap_eV": 3.62, "highest_filled_state_shares": {"O": 0.94, "Si": 0.0, "Hf": 0.04, "Dy": 0.01, "Ti": 0.0}, "lowest_empty_state_shares": {"O": 0.25, "Si": 0.0, "Hf": 0.06, "Dy": 0.02, "Ti": 0.66}, "threshold_shift_V": -0.203, "largest_force_left_eV_per_angstrom": 0.08, "dopants": {"Dy": {"effective_coordination_number": 5.33, "oxygen_bond_angstrom": 2.269, "share_of_its_oxygens_on_Si": 0.52, "share_of_its_oxygens_on_Hf": 0.48}, "Ti": {"effective_coordination_number": 4.49, "oxygen_bond_angstrom": 1.882, "share_of_its_oxygens_on_Si": 0.2, "share_of_its_oxygens_on_Hf": 0.5}}, "Si_O_Si_bridges": 41, "oxygens_on_one_Si": 14, "O_O_bonds": 0}, "structure_from_the_learned_potentials": {"cell_angstrom": [10.5, 10.5, 29.0], "elements": "O O O O O Si Si O Si Si Si Si O O O O O O Si O O O Si O Si Si O Si Si O O O O O O Si O O O O Si O O O O Si Si Si O O O Si Si Si O O O O O O O Si O O O Si O O Si Si O O Hf O O O Hf Hf O O O O Hf O O Hf O O Hf O Hf O O O Hf O O O O O Hf Hf O O O O O O O Hf O O O O O O O Hf Hf Hf Hf O O O O O Hf O O Hf Hf O O Hf Hf O O Hf Hf O Hf Hf O O O O Dy O O O Ti O Dy Ti Dy O O O O O O Dy Dy Dy O", "tags": "000111011101001011000011101100111010001100010100101011000010011110001111122112112121112111222211122221122222211211121122211122222212112112111221111111111111111111111", "positions_angstrom": [[0.65, 7.372, 8.551], [7.923, 1.244, 8.78], [8.606, 9.774, 5.767], [8.448, 9.155, 18.304], [2.913, 10.309, 10.843], [7.709, 6.753, 9.985], [7.054, 9.508, 6.21], [6.295, 6.984, 10.747], [8.441, 2.726, 9.065], [4.845, 6.632, 11.377], [3.577, 5.791, 7.142], [4.063, 5.762, 14.205], [9.646, 9.429, 8.075], [1.666, 3.479, 5.215], [8.852, 7.909, 10.042], [0.365, 2.667, 7.313], [10.148, 3.821, 11.645], [3.88, 7.858, 10.934], [6.63, 6.561, 6.945], [2.725, 1.775, 6.837], [2.504, 6.864, 6.543], [7.392, 6.573, 8.39], [0.544, 2.875, 10.622], [0.891, 1.393, 11.208], [8.384, 10.345, 13.266], [6.426, 0.661, 8.517], [5.744, 0.525, 9.966], [8.458, 4.144, 11.584], [10.016, 9.482, 6.507], [9.395, 3.806, 5.442], [9.996, 2.645, 9.451], [8.406, 5.586, 10.856], [5.736, 1.86, 12.353], [0.58, 0.2, 6.324], [5.199, 9.771, 12.171], [1.262, 1.297, 7.326], [8.175, 3.65, 7.755], [7.003, 2.709, 5.516], [7.742, 3.217, 10.447], [4.13, 5.268, 10.843], [0.353, 3.848, 6.166], [1.536, 0.612, 8.755], [5.041, 6.431, 7.234], [7.698, 0.17, 11.809], [3.737, 4.37, 6.396], [3.699, 9.247, 11.763], [5.783, 1.675, 5.825], [3.136, 2.977, 5.831], [8.605, 1.193, 14.232], [4.432, 2.27, 5.098], [1.481, 6.649, 18.075], [7.929, 3.869, 6.169], [2.625, 5.107, 10.153], [1.448, 0.157, 10.294], [6.676, 9.743, 7.783], [6.801, 7.912, 6.04], [5.627, 1.62, 7.46], [6.175, 0.134, 5.384], [4.991, 6.62, 13.044], [0.434, 5.36, 6.783], [0.163, 8.031, 6.09], [10.157, 8.468, 9.276], [0.522, 9.315, 10.382], [7.931, 3.911, 13.071], [2.971, 8.936, 13.152], [0.928, 6.899, 6.996], [2.892, 5.455, 8.574], [7.207, 5.324, 6.058], [6.12, 0.548, 11.569], [0.933, 9.279, 16.18], [1.963, 3.571, 10.221], [1.573, 5.868, 11.118], [10.294, 2.31, 18.322], [1.505, 0.122, 21.889], [10.249, 8.228, 23.899], [6.726, 6.618, 20.229], [6.644, 8.1, 18.304], [3.252, 1.539, 22.372], [4.14, 6.809, 15.476], [10.083, 1.275, 20.208], [6.754, 0.169, 23.844], [1.12, 0.03, 15.238], [10.25, 6.788, 22.376], [0.964, 3.466, 13.855], [3.505, 4.436, 19.044], [8.28, 5.334, 19.674], [5.001, 7.902, 22.085], [1.495, 9.14, 17.727], [1.697, 10.193, 19.751], [4.322, 1.024, 14.795], [5.002, 9.375, 23.474], [8.513, 5.374, 21.89], [3.252, 0.17, 23.845], [8.498, 7.9, 22.088], [3.016, 2.538, 18.678], [3.259, 1.338, 20.29], [2.552, 5.804, 13.639], [6.748, 8.228, 23.902], [5.001, 2.653, 22.082], [6.753, 5.418, 23.844], [5.002, 4.125, 23.473], [1.642, 5.478, 19.692], [6.672, 9.273, 20.097], [10.254, 5.419, 23.849], [3.252, 5.42, 23.847], [3.252, 8.23, 23.9], [8.513, 0.122, 21.89], [1.504, 5.372, 21.89], [10.254, 0.168, 23.847], [10.127, 7.845, 18.362], [3.24, 2.111, 16.754], [8.502, 2.651, 22.087], [5.016, 1.854, 18.401], [10.44, 9.105, 19.864], [3.471, 9.402, 19.453], [1.501, 7.9, 22.089], [10.222, 6.29, 20.07], [3.168, 7.753, 17.083], [3.25, 6.79, 22.374], [6.749, 6.789, 22.376], [1.502, 9.375, 23.475], [3.209, 6.585, 20.342], [6.423, 4.35, 19.032], [1.161, 3.627, 19.091], [5.006, 0.126, 21.889], [10.254, 2.978, 23.896], [8.502, 9.374, 23.474], [6.75, 2.979, 23.898], [1.505, 2.651, 22.085], [1.504, 4.124, 23.474], [8.409, 0.017, 19.822], [3.254, 2.978, 23.899], [0.185, 2.54, 16.38], [4.955, 5.644, 19.715], [6.751, 1.541, 22.374], [8.832, 3.673, 18.733], [7.214, 9.596, 14.148], [8.505, 4.124, 23.474], [5.143, 0.121, 19.738], [6.883, 1.367, 20.213], [7.036, 2.712, 17.847], [10.253, 1.537, 22.373], [5.003, 5.375, 21.888], [4.822, 7.022, 18.215], [1.686, 7.973, 15.531], [8.5, 1.205, 17.986], [7.966, 10.09, 16.232], [3.946, 9.417, 16.323], [8.406, 6.665, 18.21], [4.612, 4.29, 14.456], [4.645, 0.738, 16.587], [9.716, 9.457, 13.181], [9.334, 3.197, 14.775], [1.061, 5.053, 12.842], [0.889, 8.164, 13.44], [6.373, 1.354, 16.231], [7.578, 3.516, 16.119], [6.656, 8.293, 16.307], [9.897, 8.799, 16.382], [5.793, 10.012, 17.92], [10.397, 6.165, 13.439], [5.226, 8.705, 14.535], [6.041, 2.668, 14.288], [2.071, 1.916, 14.981], [1.491, 1.128, 18.408]]}, "structure_after_r2SCAN": {"cell_angstrom": [10.5, 10.5, 29.0], "elements": "O O O O O Si Si O Si Si Si Si O O O O O O Si O O O Si O Si Si O Si Si O O O O O O Si O O O O Si O O O O Si Si Si O O O Si Si Si O O O O O O O Si O O O Si O O Si Si O O Hf O O O Hf Hf O O O O Hf O O Hf O O Hf O Hf O O O Hf O O O O O Hf Hf O O O O O O O Hf O O O O O O O Hf Hf Hf Hf O O O O O Hf O O Hf Hf O O Hf Hf O O Hf Hf O Hf Hf O O O O Dy O O O Ti O Dy Ti Dy O O O O O O Dy Dy Dy O", "tags": "000111011101001011000011101100111010001100010100101011000010011110001111122112112121112111222211122221122222211211121122211122222212112112111221111111111111111111111", "positions_angstrom": [[0.65, 7.372, 8.551], [7.923, 1.244, 8.78], [8.606, 9.774, 5.767], [8.478, 9.448, 18.134], [2.952, 10.415, 10.791], [7.737, 6.796, 9.96], [7.054, 9.508, 6.21], [6.337, 6.998, 10.743], [8.442, 2.728, 9.057], [4.858, 6.739, 11.33], [3.577, 5.791, 7.142], [3.996, 6.016, 14.139], [9.646, 9.429, 8.075], [1.666, 3.479, 5.215], [8.858, 7.965, 10.038], [0.365, 2.667, 7.313], [10.075, 3.825, 11.67], [3.964, 7.99, 10.82], [6.63, 6.561, 6.945], [2.725, 1.775, 6.837], [2.504, 6.864, 6.543], [7.392, 6.573, 8.39], [0.519, 2.911, 10.658], [0.873, 1.418, 11.206], [8.442, 10.53, 13.15], [6.426, 0.661, 8.517], [5.71, 0.564, 9.94], [8.418, 4.201, 11.511], [10.016, 9.482, 6.507], [9.395, 3.806, 5.442], [9.998, 2.689, 9.458], [8.478, 5.613, 10.75], [5.726, 2.011, 12.244], [0.58, 0.2, 6.324], [5.228, 9.893, 12.15], [1.262, 1.297, 7.326], [8.175, 3.65, 7.755], [7.003, 2.709, 5.516], [7.708, 3.249, 10.404], [4.106, 5.367, 10.861], [0.353, 3.848, 6.166], [1.536, 0.612, 8.755], [5.041, 6.431, 7.234], [7.724, 0.35, 11.703], [3.737, 4.37, 6.396], [3.746, 9.349, 11.692], [5.783, 1.675, 5.825], [3.136, 2.977, 5.831], [8.701, 1.383, 14.095], [4.432, 2.27, 5.098], [1.507, 6.988, 17.902], [7.929, 3.869, 6.169], [2.617, 5.164, 10.15], [1.456, 0.192, 10.296], [6.676, 9.743, 7.783], [6.801, 7.912, 6.04], [5.627, 1.62, 7.46], [6.175, 0.134, 5.384], [4.983, 6.806, 12.99], [0.434, 5.36, 6.783], [0.163, 8.031, 6.09], [10.181, 8.486, 9.278], [0.573, 9.317, 10.382], [7.81, 4.071, 12.976], [2.995, 9.023, 13.055], [0.928, 6.899, 6.996], [2.892, 5.455, 8.574], [7.207, 5.324, 6.058], [6.129, 0.673, 11.524], [0.919, 9.566, 15.984], [1.941, 3.637, 10.308], [1.541, 5.998, 11.012], [10.322, 2.63, 18.115], [1.519, 0.444, 21.669], [10.264, 8.55, 23.679], [6.75, 6.936, 20.01], [6.694, 8.372, 18.138], [3.267, 1.861, 22.152], [4.118, 7.052, 15.404], [10.124, 1.584, 19.992], [6.768, 0.491, 23.624], [1.154, 0.289, 15.023], [10.265, 7.109, 22.155], [1.037, 3.679, 13.71], [3.52, 4.752, 18.852], [8.3, 5.644, 19.464], [5.015, 8.224, 21.865], [1.475, 9.48, 17.537], [1.706, 10.527, 19.532], [4.322, 1.32, 14.611], [5.016, 9.697, 23.254], [8.527, 5.696, 21.669], [3.266, 0.492, 23.625], [8.513, 8.222, 21.867], [3.041, 2.854, 18.47], [3.275, 1.641, 20.074], [2.495, 6.123, 13.544], [6.762, 8.55, 23.682], [5.016, 2.975, 21.862], [6.767, 5.74, 23.624], [5.016, 4.447, 23.252], [1.663, 5.79, 19.487], [6.681, 9.593, 19.904], [10.269, 5.741, 23.629], [3.266, 5.742, 23.627], [3.267, 8.552, 23.68], [8.527, 0.444, 21.669], [1.518, 5.694, 21.67], [10.268, 0.49, 23.627], [10.148, 8.158, 18.18], [3.284, 2.431, 16.56], [8.516, 2.973, 21.867], [5.04, 2.162, 18.211], [10.464, 9.421, 19.68], [3.49, 9.727, 19.155], [1.515, 8.222, 21.868], [10.236, 6.611, 19.861], [3.178, 8.102, 16.98], [3.264, 7.112, 22.154], [6.764, 7.111, 22.155], [1.516, 9.697, 23.254], [3.225, 6.91, 20.126], [6.446, 4.682, 18.805], [1.184, 3.952, 18.856], [5.021, 0.448, 21.669], [10.268, 3.3, 23.676], [8.516, 9.696, 23.254], [6.764, 3.301, 23.678], [1.519, 2.972, 21.865], [1.518, 4.446, 23.254], [8.433, 0.338, 19.611], [3.268, 3.3, 23.678], [0.226, 2.825, 16.187], [4.968, 5.955, 19.507], [6.765, 1.863, 22.153], [8.843, 3.962, 18.574], [7.241, 9.841, 14.034], [8.519, 4.446, 23.254], [5.17, 0.432, 19.511], [6.905, 1.697, 19.993], [7.063, 3.019, 17.67], [10.267, 1.859, 22.152], [5.017, 5.697, 21.668], [4.852, 7.356, 18.053], [1.685, 8.242, 15.4], [8.53, 1.503, 17.784], [7.941, 10.398, 16.094], [3.992, 9.709, 16.144], [8.437, 6.96, 17.998], [4.504, 4.521, 14.352], [4.68, 1.045, 16.384], [9.749, 9.616, 13.033], [9.358, 3.416, 14.595], [1.062, 5.246, 12.744], [0.904, 8.29, 13.328], [6.386, 1.691, 16.019], [7.647, 3.802, 15.955], [6.678, 8.538, 16.156], [9.884, 9.103, 16.186], [5.907, 10.352, 17.7], [10.345, 6.304, 13.34], [5.276, 8.892, 14.432], [6.009, 2.966, 14.121], [2.12, 2.151, 14.806], [1.517, 1.454, 18.194]]}, "notes_on_the_results": {"known_limit": "Where our DFT code holds a lanthanide's 4f shell in the core, it uses pslibrary's PAW files with an added f projector. That projector was set by agreement with VASP, so a repeat in VASP isn't wholly independent. "}, "run_times": ["melt and quench of 2 cells with the learned potential PET-MAD, 64 runs (165 atoms): 1,990 to 5,839 s each on 4 vCPUs (AMD EPYC, Intel Xeon).", "r²SCAN relaxation in our DFT code, 128 runs (165 atoms): 114 to 1,464 s each on 16 vCPUs (AMD EPYC, Intel Xeon).", "HSE06 single point in our DFT code, 4 runs (165 atoms): 517 to 882 s each on 16 vCPUs (AMD EPYC)."]}